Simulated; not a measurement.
{"formula": "La2Ni8Sb", "space_group": "Amm2", "property": "relaxed structure and formation energy", "method": {"name": "r²SCAN", "program": "dft", "known_error": "On magnetic metals in our tests, it missed measured formation enthalpies by 0.08 eV per atom and volumes by 2% on average. Its competing phases and elements may have used any of our builds. Put on one zero, their energies agreed within 0.13 meV per atom in nine of ten, but about one magnetic run in fifty ended in another state."}, "notes": ["The values with spin–orbit coupling rest on a further run, with no atom moved and the spins started along c. All the others leave it out.", "The hull is built from a list of measured and predicted phases of these elements, in the same method. Most of those were relaxed by a learned potential and then loosely by DFT, which in a few left the potential's cell as it was.", "In our tests the cohesive energies of 22 transition metals missed by 0.4 eV per atom on average, and a compound carries its elements' errors in proportion.", "The states at the Fermi level are averaged over about 0.1 eV.", "A label such as Ni1 counts that element's sites, in the structure's order.", "The formation energy is relative to double hcp La, ferromagnetic fcc Ni and rhombohedral Sb.", "Our list of phases has no other structure of this formula, so none was compared."], "caution": "Some of these results are doubtful; see the notes after them.", "structure": {"cell": {"a": 4.023, "b": 17.119, "c": 5.042}, "sites": [["La", "4d", 0, 0.1281, 0], ["Ni", "2a", 0, 0, 0.4376], ["Ni", "2b", 0.5, 0, 0.192], ["Ni", "4d", 0, 0.2102, 0.491], ["Ni", "4e", 0.5, 0.1274, 0.4729], ["Ni", "4e", 0.5, 0.2509, 0.2366], ["Sb", "2b", 0.5, 0, 0.7125]], "relaxed_in": "r²SCAN", "before_relaxation": {"source": "a guess, made by putting other elements into a structure that a learned potential had relaxed, and scaling its cell", "space_group": "Amm2", "cell": {"a": 4.023, "b": 16.984, "c": 5.037}, "sites": [["La", "4d", 0, 0.1215, 0], ["Ni", "2a", 0, 0, 0.4996], ["Ni", "2b", 0.5, 0, 0.1751], ["Ni", "4d", 0, 0.2067, 0.5019], ["Ni", "4e", 0.5, 0.1171, 0.5019], ["Ni", "4e", 0.5, 0.2498, 0.2506], ["Sb", "2b", 0.5, 0, 0.72]]}}, "values": {"formation_energy_eV_per_atom": -0.282, "energy_above_hull_meV_per_atom": 125, "cohesive_energy_eV_per_atom": 4.61, "band_gap_eV": 0.0, "states_at_fermi_level_per_eV_per_atom": 0.71, "unenhanced_sommerfeld_coefficient_mJ_per_K2_per_mol_of_atoms": 1.68, "density_g_per_cm3": 8.31, "volume_Å3_per_atom": 15.78, "magnetic_order": "antiferromagnetic", "kind_of_order_is_decided_in_this_method": false, "net_moment_μB_per_formula_unit": 0.0, "formation_energy_with_spin_orbit_eV_per_atom": -0.283, "band_gap_with_spin_orbit_eV": 0.0, "states_at_fermi_level_with_spin_orbit_per_eV_per_atom": 0.71, "dimensions_of_bonding": 3, "is_polar": true, "nearest_neighbours_Å": {"Ni–Ni": 2.36, "Ni–Sb": 2.42, "La–Ni": 2.77}, "neighbours": {"La": "15 Ni at 2.77 to 3.58 Å, 2 Sb at 3.31 Å and 2 La at 4.02 Å", "Ni1": "6 Ni (2 at 2.36 and 4 at 2.97 Å), 2 Sb at 2.44 Å and 4 La (2 at 3.11 and 2 at 3.58 Å)", "Ni2": "4 Ni (2 at 2.36 and 2 at 2.60 Å), 2 Sb at 2.42 and 2.62 Å and 4 La at 3.13 Å", "Ni3": "8 Ni (6 at 2.45 to 2.49 and 2 at 2.87 Å) and 3 La (1 at 2.77, 1 at 2.85 and 1 at 2.93 Å)", "Ni4": "7 Ni (5 at 2.43 to 2.60 and 2 at 2.97 Å), 1 Sb at 2.49 Å and 4 La (2 at 3.12 and 2 at 3.33 Å)", "Ni5": "8 Ni at 2.43 to 2.52 Å and 4 La (2 at 3.14 and 2 at 3.18 Å) [icosahedron]", "Sb": "6 Ni at 2.42 to 2.62 Å and 4 La at 3.31 Å"}, "lowest_mixture_of_other_formulas": [{"formula": "LaNi5", "space_group": "P6/mmm", "share_of_atoms": 0.545, "formation_energy_eV_per_atom": -0.235, "structure_is_from": "the Materials Project"}, {"formula": "Ni", "share_of_atoms": 0.273}, {"formula": "LaSb", "space_group": "Fm-3m", "share_of_atoms": 0.182, "formation_energy_eV_per_atom": -1.534, "structure_is_from": "the Materials Project"}], "energy_above_that_mixture_meV_per_atom": 125}, "notes_on_the_results": {"notes": ["DFT reaches this structure both by itself and after a learned potential has taken the relaxation's first steps. No distortion of lower symmetry was looked for, except any that an order of spins or orbitals brings, so the crystal may be unstable against one.", "The magnetic order is undecided, since the lowest states are too close to rank with confidence. DFT often gives a metal weak moments that the real one lacks, so this one's may not be real."]}, "run_times": {"relaxation_and_ground_state": ["The learned potential PET-OMat, first guess at the structure, which DFT may not use (11 atoms): 7 s on 4 vCPUs (Intel Xeon).", "r²SCAN single point, 9 runs (11 atoms): from 22 s (192 k-points, light settings) to 1.8 min (192 k-points, spin-polarised, light settings) on 4 vCPUs (Intel Xeon), summing to 8.4 min.", "r²SCAN single point, 20 runs (spin-polarised): from 11 s (11 atoms, 192 k-points, light settings) to 81 s (22 atoms, 96 k-points, light settings) on 16 vCPUs, summing to 11 min.", "r²SCAN relaxation, 2 runs (11 atoms, spin-polarised): 10 s (80 k-points, 5 steps) and 41 s (240 k-points, 4 steps) on 16 vCPUs.", "r²SCAN single point, 23 runs (spin-polarised, light settings): from 90 s (22 atoms, 96 k-points) to 6.5 min (22 atoms, 120 k-points) on 16 vCPUs, summing to 93 min.", "r²SCAN single point with band energies (22 atoms, 240 k-points, bands at 142 k-points, spin-polarised): 91 s on 16 vCPUs (AMD EPYC).", "r²SCAN single point with density of states (22 atoms, 72 k-points, 576-point k-mesh for the density of states, spin-polarised): 43 s on 16 vCPUs (AMD EPYC).", "r²SCAN+SOC single point with density of states (22 atoms, 72 k-points, 576-point k-mesh for the density of states): 3.4 min on 16 vCPUs (Intel Xeon).", "Together these used 30 vCPU-hours."]}}